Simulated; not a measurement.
{"formula": "NbZnGa", "space_group": "P4/nmm", "property": "optical response and colour of a metal", "method": {"name": "r²SCAN", "program": "dft", "known_error": "In our tests on 21 metals, its reflectance near 633 nm missed the measured one by 4 percentage points in the median, but by 19 to 28 in copper, TiN and AuAl₂, and in an earlier test by 38 in VN."}, "notes": ["The spectrum is that of independent particles, without local fields or spin–orbit coupling. The free electrons' damping isn't calculated, but taken as 0.1 eV. The transitions between bands are smeared by 0.1 eV, and their lifetimes, which would smooth peaks and dips, are left out.", "A reflectance is a flat surface's at normal incidence, and the colour is that of its mirror reflection in daylight. They and ε are means over polarisations. The film is free-standing and has that mean ε, and the sunlight is AM1.5G. The sphere is far smaller than the wavelength, and a value for a range is a mean over photon energy. The dip is the lowest clear local minimum from 390 to 750 nm, and its place is only rough.", "The lowest plasmon is taken as the first energy at which ε₁ rises through zero with an ε₂ under 2, or under 5 if that zero is sharp. The strongest peak of energy loss can lie far higher. Over 8 eV ε₁ often grazes zero, so the plasmon can be many eV wide, and another zero could have counted. Its energy hasn't been tested against measurement."], "structure": {"origin_choice": 2, "cell": {"a": 3.692, "c": 6.832}, "sites": [["Nb", "2c", 0.25, 0.25, 0.3574], ["Zn", "2a", 0.75, 0.25, 0], ["Ga", "2c", 0.25, 0.25, 0.7397]], "relaxed_in": "r²SCAN", "starting_structure": "a calculated one from the Alexandria database"}, "values": {"unscreened_plasma_energy_of_free_electrons_eV": 2.79, "least_unscreened_plasma_energy_over_polarisations_eV": 2.67, "polarisation_of_plasmon_and_onset": "along c", "lowest_plasmon_eV": 17.59, "interband_onset_eV": null, "reflectance_percent": {"450 nm": 50, "550 nm": 51, "633 nm": 51, "650 nm": 51}, "permittivity_at_633_nm": {"ε1": 7.0, "ε2": 21}, "dip_in_reflectance": {"wavelength_nm": 480, "reflectance_percent": 47}, "interband_ε2": {"0.5 eV": 46, "0.75 eV": 36, "1 eV": 36, "1.25 eV": 29, "1.5 eV": 26, "2 eV": 21, "3 eV": 19, "5 eV": 13}, "colour_CIELAB": {"L*": 76, "a*": 2, "b*": 1, "C*": 2}, "sunlight_absorbed_by_an_opaque_piece_percent": 46, "daylight_through_a_10_nm_film_percent": 22, "width_of_hyperbolic_range_eV": 0.0, "absorption_of_a_small_sphere_in_water_um2_per_um3": {"400 to 700 nm": 11, "700 to 1350 nm": 4.4}, "mean_interband_ε2_from_800_to_2500_nm": 33}, "ground_state": {"method": "r²SCAN", "program": "dft", "energy_above_hull_meV_per_atom": 89, "magnetic_order": "none"}, "notes_on_the_results": {"notes": ["The free electrons' plasma energy is 2.79 eV (2.7 across c and 3.0 along c). The plasmon is given for light polarised along c, where the crystal conducts best. That polarisation's ε₁ first rises through zero at 0.44 eV, but with an ε₂ of 61 that is too damped to count as a plasmon. The lowest zero that is sharp, or has little loss, is the plasmon at 17.59 eV.", "Up to 8 eV, the mean ε₂ of the transitions between bands has a local peak of 16 at 5.5 eV. For light polarised along c, the ε₂ of the transitions between bands is already over 1 at 0.3 eV, the lowest energy that is looked at, so no onset is given. A clear window, in which it stays under 1 just above the plasmon, is looked for only where the plasmon lies under 5 eV.", "Between 0.5 and 5 eV, a small sphere of it in water absorbs with its most prominent peak at 4.64 eV, where its cross-section for each volume is 45 μm² per μm³ and ε is 0.21 + 9.0i for the polarisation that absorbs most. The sphere's plasmon needs ε₁ near −3.5 and a small ε₂.", "From 3.18 eV to 3.73 eV, ε₁ is negative for one polarisation and positive for another, and that is the widest of several such stretches. But to count as hyperbolic it has to be larger in size than ε₂ in both, and no such range is 0.05 eV wide. Within that stretch it comes nearest at 3.36 eV, where ε is 4.4 + 16i across c and −2.7 + 17i along c.", "The remaining notes are on the crystal's structure and ground state.", "Another structure of this formula, one built by analogy with a form of NbZnAl, in space group Amm2, lies 74 meV per atom below the crystal."]}, "run_times": {"this_property": ["r²SCAN single point with independent-particle optics (6 atoms, 648 k-points, 324-point k-mesh for the optics, 78 bands, k·p interpolation between the k-points): 46 s on 4 vCPUs (Intel Xeon)."]}}